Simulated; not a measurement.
{"series": "Mo(N(CH3)2)* → Mo(CH3NCH2)* + H*, on the clean faces of conductors", "what_changes": "the face", "about": "These values are gathered from the members' own records, and the series may have further members that aren't given here. A pair of members is compared in the methods that have both. The methods disagree on it if two put it in opposite orders, each by more than any stated margin, and it's otherwise too close to tell if one is within that margin. Signs are counted likewise. A percentage is null where the mean size is within the margin. Agreement between methods doesn't show that they're right.", "quantities": [{"quantity": "the reaction's energy, in eV", "methods_and_checks": ["Plane-wave PAW DFT. rev-vdW-DF2 made the structures and vibrations, from starts that learned potentials proposed, and r²SCAN+rVV10, optB88-vdW and RPBE are single points on those structures. optB88-vdW is close kin to rev-vdW-DF2, so their agreement shows little, and RPBE has no dispersion, so it binds large fragments too weakly. A star marks what is adsorbed. Each fragment is alone in its cell on a clean face, where a film that grows is crowded and rough. Energies are electronic, with no zero-point energy unless they say so. Against 9 binding energies of H, O and small molecules on Ru, Rh and Ir, derived from measurements, the mean absolute error was 0.33 eV (29% of the mean size) in rev-vdW-DF2, 0.49 (43%) in r²SCAN+rVV10, 0.33 (29%) in optB88-vdW and 0.29 (25%) in RPBE. In rev-vdW-DF2, all of them were too strong. RPBE's error is mostly that of NH₃ and two alkanes, which it binds too weakly or not at all. In rev-vdW-DF2, 7 differences between them of over 0.2 eV (0.61 on average) were 25% off, and 100% had the right sign. So rev-vdW-DF2 missed our pass mark (0.2 eV and 25%, with differences under 50% off and 85% right in sign). Trends between faces are barely tested. No measured case had a halogen, a precursor or a large ligand, or was on Mo or a compound. In all 26 whole reactions that were checked against tabulated enthalpies (of metal halides, carbonyls and RuO₄), all four methods put the way from the gaseous precursor to the film too far uphill, by a mean 1.6 to 1.9 eV a molecule (47% to 57% of the mean size). Their spread doesn't show this error, and how it's shared among the steps is unknown."], "members": [{"member": "Mo(110)", "rev-vdW-DF2": -0.77, "r²SCAN+rVV10": -0.87, "optB88-vdW": -0.63, "RPBE": -0.54}, {"member": "Mo(111)", "rev-vdW-DF2": -0.02, "r²SCAN+rVV10": -0.1, "optB88-vdW": 0.04, "RPBE": 0.2}, {"member": "Mo(321)", "rev-vdW-DF2": -0.74, "r²SCAN+rVV10": -0.87, "optB88-vdW": -0.68, "RPBE": -0.66}, {"member": "Mo₃Si(110)", "rev-vdW-DF2": 0.37, "r²SCAN+rVV10": 0.39, "optB88-vdW": 0.46, "RPBE": 0.49}, {"member": "Mo₅Si₃(110)", "rev-vdW-DF2": 0.07, "r²SCAN+rVV10": 0.11, "optB88-vdW": 0.14, "RPBE": 0.66}, {"member": "hexagonal MoSi₂(10-11)", "rev-vdW-DF2": 0.17, "r²SCAN+rVV10": 0.03, "optB88-vdW": 0.22, "RPBE": 0.41}, {"member": "tetragonal MoSi₂(110)", "rev-vdW-DF2": 0.27, "r²SCAN+rVV10": 0.34, "optB88-vdW": 0.36, "RPBE": 0.76}, {"member": "tetragonal MoSi₂(112)", "rev-vdW-DF2": -0.2, "r²SCAN+rVV10": -0.24, "optB88-vdW": -0.18, "RPBE": -0.18}, {"member": "β-Mo₂N(001)", "rev-vdW-DF2": -0.11, "r²SCAN+rVV10": -0.18, "optB88-vdW": 0.06, "RPBE": 0.14}], "agreement": {"margin": 0.05, "all methods but RPBE": {"on_each_member's_sign": {"agree": 6, "disagree": 1, "too_close_to_tell": 2}, "on_each_pair's_order": {"agree": 32, "disagree": 1, "too_close_to_tell": 3}}, "all methods": {"on_each_member's_sign": {"agree": 6, "disagree": 2, "too_close_to_tell": 1}, "on_each_pair's_order": {"agree": 31, "disagree": 3, "too_close_to_tell": 2}}, "r²SCAN+rVV10 against rev-vdW-DF2": {"on_each_member's_sign": {"agree": 7, "disagree": 0, "too_close_to_tell": 2}, "on_each_pair's_order": {"agree": 33, "disagree": 1, "too_close_to_tell": 2}, "mean_difference": -0.0478, "mean_absolute_difference_as_percent_of_the_mean_size": 25.4, "mean_absolute_difference_in_changes_between_members_as_percent_of_their_mean_size": 19.2}, "optB88-vdW against rev-vdW-DF2": {"on_each_member's_sign": {"agree": 7, "disagree": 1, "too_close_to_tell": 1}, "on_each_pair's_order": {"agree": 34, "disagree": 0, "too_close_to_tell": 2}, "mean_difference": 0.0833, "mean_absolute_difference_as_percent_of_the_mean_size": 27.6, "mean_absolute_difference_in_changes_between_members_as_percent_of_their_mean_size": 11.3}, "RPBE against rev-vdW-DF2": {"on_each_member's_sign": {"agree": 7, "disagree": 1, "too_close_to_tell": 1}, "on_each_pair's_order": {"agree": 32, "disagree": 3, "too_close_to_tell": 1}, "mean_difference": 0.249, "mean_absolute_difference_as_percent_of_the_mean_size": 82.4, "mean_absolute_difference_in_changes_between_members_as_percent_of_their_mean_size": 44.5}}}, {"quantity": "the barrier, as the rise from the reactants to the highest of them, the top and the products, in eV", "methods_and_checks": ["Plane-wave PAW DFT. rev-vdW-DF2 made the structures and vibrations, from starts that learned potentials proposed, and r²SCAN+rVV10, optB88-vdW and RPBE are single points on those structures. optB88-vdW is close kin to rev-vdW-DF2, so their agreement shows little, and RPBE has no dispersion, so it binds large fragments too weakly. A star marks what is adsorbed. Each fragment is alone in its cell on a clean face, where a film that grows is crowded and rough. Energies are electronic, with no zero-point energy unless they say so. Against 15 barriers of small molecules on Ru, Rh, Ir and NiAl, derived from measurements (three are those of functionals that match molecular beams, one of them RPBE), the mean absolute error was 0.41 eV (46% of the mean size) in rev-vdW-DF2, 0.50 (55%) in r²SCAN+rVV10, 0.35 (39%) in optB88-vdW and 0.16 (18%) in RPBE. On average rev-vdW-DF2 put the 7 from the gas 0.56 eV (77%) too low, the 5 splittings on the surface 0.29 eV (31%) too low and the 3 recombinations 0.28 eV (22%) too high. In rev-vdW-DF2, 29 differences between them of over 0.2 eV (0.87 on average) were 58% off, and 86% had the right sign. So rev-vdW-DF2 missed our pass mark (0.2 eV and 25%, with differences under 50% off and 85% right in sign). RPBE met it. Trends between faces are barely tested. No measured case had a halogen, a precursor or a large ligand, or was on Mo or a silicide. In all 26 whole reactions that were checked against tabulated enthalpies (of metal halides, carbonyls and RuO₄), all four methods put the way from the gaseous precursor to the film too far uphill, by a mean 1.6 to 1.9 eV a molecule (47% to 57% of the mean size). Their spread doesn't show this error, and how it's shared among the steps is unknown."], "members": [{"member": "Mo(110)", "rev-vdW-DF2": 0.7, "r²SCAN+rVV10": 0.7, "optB88-vdW": 0.8, "RPBE": 0.87}, {"member": "Mo(111)", "rev-vdW-DF2": 0.55, "r²SCAN+rVV10": 0.54, "optB88-vdW": 0.63, "RPBE": 0.62}, {"member": "Mo(321)", "rev-vdW-DF2": 0.42, "r²SCAN+rVV10": 0.48, "optB88-vdW": 0.48, "RPBE": 0.55}, {"member": "Mo₃Si(110)", "rev-vdW-DF2": 0.87, "r²SCAN+rVV10": 0.9, "optB88-vdW": 0.92, "RPBE": 0.63}, {"member": "Mo₅Si₃(110)", "rev-vdW-DF2": 0.8, "r²SCAN+rVV10": 0.89, "optB88-vdW": 0.87, "RPBE": 0.92}, {"member": "hexagonal MoSi₂(10-11)", "note": "The top moves an atom of the slab by 1.34 Å, so it doesn't simply lie on the face as that was cut. ", "rev-vdW-DF2": 0.72, "r²SCAN+rVV10": 0.79, "optB88-vdW": 0.81, "RPBE": 0.99}, {"member": "tetragonal MoSi₂(110)", "rev-vdW-DF2": 0.6, "r²SCAN+rVV10": 0.59, "optB88-vdW": 0.66, "RPBE": 0.76}, {"member": "tetragonal MoSi₂(112)", "rev-vdW-DF2": 0.53, "r²SCAN+rVV10": 0.51, "optB88-vdW": 0.64, "RPBE": 0.61}, {"member": "β-Mo₂N(001)", "rev-vdW-DF2": 0.87, "r²SCAN+rVV10": 0.89, "optB88-vdW": 0.96, "RPBE": 0.54}], "agreement": {"margin": 0.05, "all methods but RPBE": {"on_each_member's_sign": {"agree": 9, "disagree": 0}, "on_each_pair's_order": {"agree": 28, "disagree": 0, "too_close_to_tell": 8}}, "all methods": {"on_each_member's_sign": {"agree": 9, "disagree": 0}, "on_each_pair's_order": {"agree": 15, "disagree": 11, "too_close_to_tell": 10}}, "r²SCAN+rVV10 against rev-vdW-DF2": {"on_each_member's_sign": {"agree": 9, "disagree": 0}, "on_each_pair's_order": {"agree": 29, "disagree": 0, "too_close_to_tell": 7}, "mean_difference": 0.0256, "mean_absolute_difference_as_percent_of_the_mean_size": 5.1, "mean_absolute_difference_in_changes_between_members_as_percent_of_their_mean_size": 24.7}, "optB88-vdW against rev-vdW-DF2": {"on_each_member's_sign": {"agree": 9, "disagree": 0}, "on_each_pair's_order": {"agree": 30, "disagree": 0, "too_close_to_tell": 6}, "mean_difference": 0.0789, "mean_absolute_difference_as_percent_of_the_mean_size": 11.7, "mean_absolute_difference_in_changes_between_members_as_percent_of_their_mean_size": 12.8}, "RPBE against rev-vdW-DF2": {"on_each_member's_sign": {"agree": 9, "disagree": 0}, "on_each_pair's_order": {"agree": 17, "disagree": 11, "too_close_to_tell": 8}, "mean_difference": 0.0478, "mean_absolute_difference_as_percent_of_the_mean_size": 25.9, "mean_absolute_difference_in_changes_between_members_as_percent_of_their_mean_size": 112.2}}}]}